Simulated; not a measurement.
{"material": "anatase TiO₂ with 2 Sc for Ti and 1 O vacancy in 24 formula units, in the lowest arrangement found, stress-free", "wanted": "its permittivity, soft modes and gap, as a capacitor's dielectric", "series": ["anatase TiO₂ with 2 M for Ti and 1 O vacancy in 24 formula units, in the lowest arrangement found, stress-free: M changes", "anatase TiO₂ with n times 2 Sc for Ti and 1 O vacancy, in the lowest arrangement found, stress-free: the share changes"], "method": "Plane-wave PAW DFT in VASP 6.6.1 (a patched build, r10), at 0 K and without spin, in a neutral periodic cell, Ti₂₂Sc₂O₄₇. It has a cutoff of 600 eV, mostly the GW potentials, a correction for Pulay stress, and 4 k-points, moved a quarter of a step off Γ. The learned potential PET-MAD relaxed all 200 distinct arrangements of the added and missing atoms. It then searched for distortions from 222 shaken starts, and PBEsol relaxed its lowest 6 minima and went on from the lowest. The arrangements had two searches, of which the second and longer favoured symmetric ones, and replaced the first only if PBEsol put it 3 meV per formula unit lower. Each functional relaxed the atoms and the lattice itself, and went on downhill wherever a vibration at Γ was unstable, alone or with a strain, whose stiffness was taken from the learned potential. So only distortions with this cell's period were tried. Force constants are by central differences: along all 210 directions in PBEsol, and along the soft and polar ones (33 in r²SCAN+rVV10 and 36 in the LDA) in the others, with PBEsol's between the rest. Optical permittivities and Born charges are by perturbation theory, which VASP doesn't have for meta-GGAs. So each permittivity that is labelled r²SCAN+rVV10 has that functional's structure and forces, but PBEsol's optical part and Born charges on that structure. For fields of 1 MV/cm, the atoms are relaxed at fixed strain under the field's forces on their zero-field Born charges, with the symmetry that the field leaves. Gaps are on a finer mesh through Γ. A hybrid's is for the r²SCAN+rVV10 structure, as PBEsol's gap there plus the hybrid's change from it on a coarse mesh. The dielectric-dependent hybrid is PBE0 with its share of exact exchange set to 1 over PBEsol's mean optical permittivity there.", "definitions": "Permittivities are relative and at fixed strain, for one domain with classical ions at 0 K, and have no part from moving walls, hopping defects or carriers. a, b and c are the conventional axes of the ideal anatase structure, as this cell deforms them. Where it shears them, values along a, b and c are along the three perpendicular directions that lie nearest to them. A mean is a third of the trace. A numerical range is for every force constant being 0.1 eV/Å² stiffer or softer, and a permittivity is given as over a value where a direction that carries a dipole is too flat to resolve. The permittivity between two fields is the change in electric displacement over the change in field, each applied to the relaxed cell. An axis's soft mode is the lowest transverse vibration that gives at least a tenth of the ions' permittivity along it, or else the one that gives most. Where several give about a tenth, a slight change in the forces can change which that is. A negative frequency is an imaginary one. A polar distortion is one that allows a polarisation which the ions on their ideal sites wouldn't, and may be only a dopant's off-centring. Shifts are from the nearest ideal sites, less the anions' mean shift. Their polarisation has no part from the electrons, and includes that of the atoms that move around a dopant or vacancy, which isn't ferroelectricity. Space groups hold within 0.012 Å, and coordinations are Hoppe's effective ones. A cell's framework is the bonds of the cations on Ti's sites, up to 1.3 times each one's mean length. The cell counts as its phase while it keeps most of the ideal framework's bonds, gains few others, and keeps roughly its shape, so it may be tilted, distorted, or rebuilt around a dopant.", "known_errors": ["Against measurements, where the first method is judged by marks that were set beforehand. In these checks alone, a cell with any polar distortion counts as having a 1/ε of 0, since none of the measured crystals is ferroelectric.", "1/ε of rutile, anatase, SnO₂ and GeO₂ at room temperature, in r²SCAN+rVV10, PBEsol and the LDA: 7 values are off by a mean 27%, 31% and 21%, or with signs −23%, −31% and −19% (mark 20%). That misses.", "1/ε of rutile, titanates and BaZrO₃ under 50 K, in r²SCAN+rVV10, PBEsol and the LDA: 6 values are off by a mean 32%, 49% and 31%, or with signs −27%, −49% and −2.7% (mark 20%). That misses.", "1/ε between undoped oxides or their axes, in r²SCAN+rVV10, PBEsol and the LDA: 20 changes are off by 23%, 24% and 26% of their mean size (mark 50%); the sign is right in 20, 20 and 20 of 20 (mark 80%). That passes. Scored again afterwards, with each polar cell's own permittivity: 20 changes are off by 24%, 26% and 26% of their mean size; the sign is right in 20, 19 and 20 of 20.", "1/ε with doping or alloying, in rutile, perovskites and MgO, where Al in rutile has only a sign, in r²SCAN+rVV10, PBEsol and the LDA: 7 changes are off by 132%, 122% and 136% of their mean size (mark 50%); the sign is right in 8, 5 and 7 of 10 (mark 80%). That misses. Scored again afterwards, with each polar cell's own permittivity: 7 changes are off by 62%, 72% and 63% of their mean size; the sign is right in 8, 6 and 7 of 10.", "SrTiO₃'s permittivity between ±1 MV/cm at room temperature, from a fit that is probably extrapolated, and which of two directions in rutile a field lowers more, in r²SCAN+rVV10, PBEsol and the LDA: 1 value is off by 39%, 54% and 17%, or with signs 39%, 54% and 17% (mark 30%); the sign is right in 1, 1 and 1 of 1 (mark 100%). That misses.", "Undoped oxides' soft modes at room temperature, in r²SCAN+rVV10, PBEsol and the LDA: 11 values are off by a mean 17%, 27% and 15%, or with signs −14%, −27% and −9% (mark 15%). That misses.", "Undoped oxides' lattice constants at room temperature, in r²SCAN+rVV10, PBEsol and the LDA: 12 values are off by a mean 0.2%, 0.3% and 1.2%, or with signs −0.2%, −0.3% and −1.2% (mark 0.5%). That passes.", "Undoped oxides' optical permittivity, which for the first method is PBEsol's on its structure, in r²SCAN+rVV10, PBEsol and the LDA: 7 values are off by a mean 15%, 16% and 15%, or with signs 15%, 16% and 15% (mark 10%). That misses.", "Undoped oxides' gaps, mostly optical ones, in HSE06, the dielectric-dependent hybrid, r²SCAN+rVV10, PBEsol and the LDA: 18 values are off by a mean 8%, 6%, 29%, 42% and 40%, or with signs −2.6%, 3.0%, −29%, −42% and −40% (mark 10%); 11 changes are off by 38%, 20%, 38%, 48% and 43% of their mean size (mark 50%); the sign is right in 10, 11, 10, 9 and 10 of 11 (mark 80%). That passes.", "A ferroelectric cell's permittivity is that of one frozen domain. So a dopant or strain that makes it more polar can lower it here, and yet raise it at room temperature, by bringing the Curie point nearer. No such permittivity has a check against measurements.", "A finer k-mesh moved a soft mode's force constant by up to 0.1 eV/Å² in rutile, anatase and SrTiO₃, which is about 3% of a permittivity of 100, and 30% of one of 1,000. Equivalent axes can differ by as much. Four cases were repeated whole on finer meshes, which moved their gaps by under 1%.", "In the first 63 repeats in Quantum ESPRESSO, with other potentials, PBEsol's 1/ε differed by a median 3%. Soft crystals differed more: KTaO₃'s permittivity was about 330 here and 2,500 there, and BaO's 109 and 75.", "A doped cell is one arrangement, and not an average over them. So the arrangement, and the cell's shape, can decide the sign of a change, and of a trend with the share.", "The learned potential slightly favours polar forms. Of the first 135 cells that were searched again from another seed, two ended lower, by 1 and 4 meV per formula unit. "], "static_permittivity_along_a_b_c": {"r²SCAN+rVV10": [49.8, 60.1, 24.4], "PBEsol": [55.2, 69.0, 25.8], "LDA": [44.7, 51.6, 24.0]}, "mean_static_permittivity": {"r²SCAN+rVV10": 44.8, "PBEsol": 50.0, "LDA": 40.1}, "optical_permittivity_along_a_b_c": {"PBEsol on the r²SCAN+rVV10 structure": [6.28, 6.52, 5.94], "PBEsol": [6.26, 6.51, 5.94], "LDA": [6.31, 6.55, 5.95]}, "along b (the most polarisable axis in PBEsol)": {"static_permittivity's_numerical_range": {"r²SCAN+rVV10": [58.8, 61.6], "PBEsol": [67.0, 71.3], "LDA": [50.8, 52.5]}, "permittivity_between_fields_of_±1_MV_per_cm": {"r²SCAN+rVV10": 58.4, "PBEsol": 64.5, "LDA": 50.9}, "polarisation_gained_in_each_field_uC_per_cm2": {"r²SCAN+rVV10": [5.09, 5.09], "PBEsol": [5.62, 5.62], "LDA": [4.42, 4.42]}, "energy_stored_in_each_field_J_per_cm3": {"r²SCAN+rVV10": [2.49, 2.49], "PBEsol": [2.73, 2.73], "LDA": [2.19, 2.19]}}, "soft_mode_along_a_b_c_per_cm": {"r²SCAN+rVV10": [252, 257, 323], "PBEsol": [239, 118, 313], "LDA": [252, 253, 334]}, "its_share_of_the_ions'_permittivity": {"r²SCAN+rVV10": [0.49, 0.33, 0.41], "PBEsol": [0.45, 0.1, 0.44], "LDA": [0.44, 0.24, 0.38]}, "the_cell's_lowest_and_highest_optical_vibration_per_cm": {"PBEsol": [63, 927]}, "gap_eV": {"r²SCAN+rVV10": 2.63, "PBEsol": 2.24, "LDA": 2.21, "HSE06": 3.76, "dielectric-dependent hybrid": 3.66}, "dielectric-dependent_hybrid's_share_of_exact_exchange": 0.16, "space_group": {"r²SCAN+rVV10": "Pmm2, whose arrangement is itself polar", "PBEsol": "Pmm2, whose arrangement is itself polar", "LDA": "Pmm2, whose arrangement is itself polar"}, "a_b_c_A": {"r²SCAN+rVV10": [3.786, 3.782, 9.659], "PBEsol": [3.784, 3.776, 9.672], "LDA": [3.753, 3.749, 9.582]}, "angles_deg": {"r²SCAN+rVV10": [90.0, 90.0, 90.0], "PBEsol": [90.0, 90.0, 90.0], "LDA": [90.0, 90.0, 90.0]}, "volume_per_formula_unit_A3": {"r²SCAN+rVV10": 34.57, "PBEsol": 34.56, "LDA": 33.71}, "mean_polar_shift_of_Ti_along_a_b_c_A": {"r²SCAN+rVV10": [0.0, 0.0, -0.007], "PBEsol": [0.0, 0.0, -0.007], "LDA": [0.0, 0.0, -0.007]}, "polarisation_of_the_ions'_shifts_by_formal_charges_uC_per_cm2": {"r²SCAN+rVV10": 1.0, "PBEsol": 1.0, "LDA": 1.1}, "what_explains_them_in_r²SCAN+rVV10": {"by_element": {"Ti": {"mean_bond_A": 1.937, "shortest_bond_A": 1.748, "coordination": 5.8, "largest_shift_A": 0.23, "mean_PBEsol_born_charge_along_a_b_c_e": [6.17, 6.42, 5.57]}, "Sc": {"mean_bond_A": 2.07, "shortest_bond_A": 2.012, "coordination": 5.6, "largest_shift_A": 0.06, "mean_PBEsol_born_charge_along_a_b_c_e": [3.48, 4.76, 4.22]}, "O": {"largest_shift_A": 0.44, "mean_PBEsol_born_charge_along_a_b_c_e": [-3.04, -3.21, -2.79]}}, "framework's_bonds": {"ideal": 141, "lost": 0, "new": 0}, "cations_on_the_sites_beside_each_anion_vacancy": ["Ti Ti Ti"], "valence_edge": {"over_the_mean_potential_at_the_oxygen_cores_eV": 122.3, "elements'_shares": {"O": 0.96}}, "conduction_edge": {"over_the_mean_potential_at_the_oxygen_cores_eV": 124.93, "elements'_shares": {"Ti": 0.97}}}, "changes": {"from": "anatase TiO₂, stress-free", "1000 over the mean static permittivity": {"r²SCAN+rVV10": 1.3, "PBEsol": 0.7, "LDA": 2.5, "methods_agree_on_the_sign": "yes"}, "the permittivity between fields of ±1 MV/cm along the most polarisable axis": {"r²SCAN+rVV10": 1.1, "PBEsol": 1.9, "LDA": -2.2, "methods_agree_on_the_sign": "no"}, "the gap, in eV": {"r²SCAN+rVV10": 0.08, "PBEsol": 0.1, "LDA": 0.1, "HSE06": 0.07, "dielectric-dependent hybrid": 0.16, "methods_agree_on_the_sign": "yes"}}, "r²SCAN+rVV10_structure": {"cell_A": [[0.0, 7.563, 0.0], [0.0, 0.0, 9.659], [11.359, 0.0, 0.0]], "fractional_positions": {"Ti": "0.0065 0.9938 0.0000; 0.2500 0.4979 0.1658; 0.2500 0.2490 0.0000; 0.0041 0.7525 0.1677; 0.4935 0.9938 0.0000; 0.7500 0.5159 0.1822; 0.7500 0.2295 0.0000; 0.4959 0.7525 0.1677; 0.9993 0.9984 0.3344; 0.2500 0.4989 0.5000; 0.2500 0.2460 0.3333; 0.0000 0.7494 0.5000; 0.5007 0.9984 0.3344; 0.7500 0.5018 0.5000; 0.5000 0.7494 0.5000; 0.9993 0.9984 0.6656; 0.2500 0.4979 0.8342; 0.2500 0.2460 0.6667; 0.0041 0.7525 0.8323; 0.5007 0.9984 0.6656; 0.7500 0.5159 0.8178; 0.4959 0.7525 0.8323", "Sc": "0.7500 0.2511 0.3282; 0.7500 0.2511 0.6718", "O": "0.0018 0.2000 0.0000; 0.2500 0.7045 0.1704; 0.2500 0.4542 0.0000; 0.0043 0.9547 0.1663; 0.9979 0.5447 0.1555; 0.2500 0.0392 0.0000; 0.2500 0.2935 0.1652; 0.0078 0.7919 0.0000; 0.4982 0.2000 0.0000; 0.7500 0.7146 0.1641; 0.7500 0.3255 0.1399; 0.4957 0.9547 0.1663; 0.5021 0.5447 0.1555; 0.7500 0.0346 0.0000; 0.4922 0.7919 0.0000; 0.0078 0.2000 0.3254; 0.2500 0.7050 0.5000; 0.2500 0.4562 0.3318; 0.9972 0.9541 0.5000; 0.0004 0.5426 0.5000; 0.2500 0.0363 0.3380; 0.2500 0.2927 0.5000; 0.0009 0.7890 0.3330; 0.4922 0.2000 0.3254; 0.7500 0.7097 0.5000; 0.7500 0.4746 0.3320; 0.5028 0.9541 0.5000; 0.4996 0.5426 0.5000; 0.7500 0.0337 0.3308; 0.7500 0.3071 0.5000; 0.4991 0.7890 0.3330; 0.0078 0.2000 0.6746; 0.2500 0.7045 0.8296; 0.2500 0.4562 0.6682; 0.0043 0.9547 0.8337; 0.9979 0.5447 0.8445; 0.2500 0.0363 0.6620; 0.2500 0.2935 0.8348; 0.0009 0.7890 0.6670; 0.4922 0.2000 0.6746; 0.7500 0.7146 0.8359; 0.7500 0.4746 0.6680; 0.4957 0.9547 0.8337; 0.5021 0.5447 0.8445; 0.7500 0.0337 0.6692; 0.7500 0.3255 0.8601; 0.4991 0.7890 0.6670"}}, "run_times": ["a search with the learned potential PET-MAD (71 atoms): 839 s on 16 vCPUs (AMD EPYC).", "a search with the learned potential PET-MAD (71 atoms): 1,087 s on 32 vCPUs (AMD EPYC).", "PBEsol relaxation in VASP, 7 runs (71 atoms): 738 to 1,325 s each on 32 vCPUs (AMD EPYC).", "PBEsol forces on displaced atoms in VASP, 14 runs (71 atoms): 2,097 to 3,717 s each on 32 vCPUs (AMD EPYC, Intel Xeon).", "r²SCAN+rVV10 relaxation in VASP (71 atoms): 3,519 s on 32 vCPUs (Intel Xeon).", "PBEsol permittivity and Born charges by perturbation theory in VASP, 2 runs (71 atoms): 5,140 to 7,288 s each on 32 vCPUs (AMD EPYC, Intel Xeon).", "r²SCAN+rVV10 forces on displaced atoms in VASP, 8 runs (71 atoms): 1,778 to 3,063 s each on 32 vCPUs (AMD EPYC, Intel Xeon).", "r²SCAN+rVV10 relaxation under constant forces in VASP (71 atoms): 3,332 s on 32 vCPUs (AMD EPYC).", "r²SCAN+rVV10 levels on a fine mesh in VASP (71 atoms): 2,076 s on 32 vCPUs (AMD EPYC).", "PBEsol relaxation under constant forces in VASP (71 atoms): 1,015 s on 32 vCPUs (AMD EPYC).", "PBEsol levels on a fine mesh in VASP, 2 runs (71 atoms): 1,889 to 1,892 s each on 32 vCPUs (AMD EPYC).", "LDA relaxation in VASP, 2 runs (71 atoms): 649 to 1,205 s each on 32 vCPUs (AMD EPYC).", "LDA forces on displaced atoms in VASP, 6 runs (71 atoms): 527 to 2,275 s each on 32 vCPUs (AMD EPYC, Intel Xeon).", "LDA permittivity and Born charges by perturbation theory in VASP (71 atoms): 5,343 s on 32 vCPUs (Intel Xeon).", "LDA relaxation under constant forces in VASP (71 atoms): 910 s on 32 vCPUs (AMD EPYC).", "LDA levels on a fine mesh in VASP (71 atoms): 1,778 s on 32 vCPUs (AMD EPYC).", "HSE06 single point in VASP (71 atoms): 3,682 s on 32 vCPUs (AMD EPYC).", "dielectric-dependent hybrid single point in VASP (71 atoms): 3,450 s on 32 vCPUs (AMD EPYC)."]}